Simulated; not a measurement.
{"formula": "K2Sb4S7", "space_group": "C2/c", "property": "phonon spectrum", "method": {"name": "harmonic phonons by finite displacements in r²SCAN+rVV10", "program": "The DFT code for the forces and phonopy 4.13 for the interpolation, with our own scripts for the force constants and sums", "known_error": "In our tests of r²SCAN on insulators without moments, the highest optical frequency at Γ, without any longitudinal shift, was typically 1.3% from the measured one (91 crystals) and the entropy at 298 K 1.2% (62), with nine in ten within about 6 and 4%, but one soft polar mode was 30% too low."}, "notes": ["The force constants are from frozen waves at 6 distinct wavevectors, on a superlattice that is at least 12 Å across.", "The LO–TO splitting is from Born charges and ε∞ found by perturbation theory with r²SCAN.", "The optical frequencies at Γ are without the shift of the longitudinal modes.", "The sums over the modes are given whether or not the crystal survives to each temperature, and leave out anharmonicity and thermal expansion.", "An instability between the calculated wavevectors could be missed, as could a weak one to a uniform strain.", "The Debye temperature is that of a Debye spectrum with the same mean frequency, and can lie far from the usual one, which rests on the sound waves.", "A negative frequency is an imaginary one.", "Wavevectors q are in the reciprocal axes of the conventional cell.", "The values leave out spin–orbit coupling.", "The remaining notes are on the crystal's structure and ground state.", "The gap in r²SCAN+rVV10 is typically 20 to 30% too narrow, by our tests."], "caution": "Some of these results are doubtful; see the notes after them.", "values": {"has_imaginary_modes": false, "highest_frequency_cm-1": 354, "optical_frequencies_at_gamma_cm-1": [30, 36, 38, 45, 55, 55, 57, 61, 63, 65, 69, 77, 78, 79, 81, 83, 84, 88, 88, 90, 92, 95, 96, 98, 104, 105, 108, 109, 110, 114, 122, 122, 123, 123, 138, 144, 145, 150, 159, 160, 163, 166, 170, 170, 180, 180, 187, 192, 192, 208, 211, 213, 222, 224, 231, 232, 233, 260, 282, 296, 299, 305, 310, 314, 314, 315, 316, 327, 327, 335, 336, 338, 339, 342, 342], "highest_longitudinal_frequency_at_gamma_cm-1": 352, "frequencies_at_zone_boundary_cm-1": {"q = (0, 0, 1/2)": [16, 16, 21, 21, 32, 32, 51, 51, 56, 56, 62, 62, 67, 67, 76, 76, 81, 81, 85, 85, 89, 89, 92, 92, 95, 95, 99, 99, 107, 107, 110, 110, 115, 115, 124, 124, 134, 134, 145, 145, 157, 157, 160, 160, 171, 171, 180, 180, 183, 183, 192, 192, 212, 212, 221, 221, 230, 230, 233, 233, 287, 287, 303, 303, 309, 309, 315, 315, 316, 316, 327, 327, 336, 336, 339, 339, 342, 342], "q = (1/2, 1/2, 0)": [25, 33, 35, 38, 46, 46, 48, 51, 53, 57, 59, 63, 66, 70, 75, 76, 78, 80, 81, 87, 88, 89, 91, 95, 96, 97, 101, 103, 104, 106, 108, 110, 120, 123, 124, 130, 136, 137, 138, 141, 150, 154, 157, 161, 163, 168, 176, 177, 179, 184, 191, 197, 198, 210, 212, 215, 225, 229, 232, 243, 259, 271, 290, 295, 299, 305, 316, 317, 323, 324, 327, 331, 336, 338, 339, 340, 346, 354], "q = (1/2, 1/2, 1/2)": [27, 32, 37, 39, 42, 47, 47, 49, 54, 56, 61, 64, 67, 71, 72, 74, 78, 79, 80, 85, 86, 91, 92, 97, 97, 98, 99, 99, 104, 105, 109, 114, 117, 124, 130, 131, 133, 135, 136, 140, 149, 157, 158, 160, 164, 168, 174, 179, 180, 181, 191, 197, 202, 210, 212, 213, 226, 229, 232, 241, 268, 268, 289, 291, 304, 304, 316, 317, 323, 324, 327, 331, 336, 338, 339, 340, 346, 354], "q = (1, 0, 0)": [32, 33, 37, 39, 40, 45, 46, 49, 57, 60, 61, 61, 64, 67, 69, 70, 73, 78, 85, 85, 88, 91, 93, 94, 96, 97, 103, 106, 112, 112, 115, 116, 119, 127, 130, 131, 134, 134, 135, 140, 143, 149, 157, 160, 161, 162, 173, 175, 178, 187, 196, 196, 199, 204, 210, 215, 229, 233, 236, 243, 256, 266, 288, 293, 296, 301, 323, 323, 324, 325, 329, 329, 337, 338, 346, 346, 348, 348], "q = (1, 0, 1/2)": [33, 33, 37, 37, 44, 44, 49, 49, 53, 53, 60, 60, 67, 67, 69, 69, 75, 75, 88, 88, 91, 91, 93, 93, 96, 96, 103, 103, 110, 110, 117, 117, 123, 123, 131, 131, 135, 135, 137, 137, 146, 146, 158, 158, 162, 162, 176, 176, 179, 179, 197, 197, 201, 201, 212, 212, 231, 231, 238, 238, 264, 264, 287, 287, 300, 300, 323, 323, 324, 324, 329, 329, 337, 337, 346, 346, 348, 348]}, "dispersion_cm-1": {"(ζ, 0, 0)": {"ζ = 0": [0, 0, 0, 31, 36, 38, 45, 55, 55, 57, 61, 64, 65, 69, 77, 78, 79, 83, 83, 84, 88, 89, 90, 92, 95, 96, 98, 104, 106, 108, 109, 110, 114, 122, 122, 123, 125, 138, 145, 150, 153, 160, 163, 166, 166, 170, 180, 180, 187, 191, 192, 192, 211, 213, 217, 222, 231, 232, 233, 233, 261, 282, 296, 299, 305, 310, 314, 315, 316, 318, 327, 327, 337, 337, 339, 342, 342, 352], "ζ = 1/2*": [-5, 16, 24, 30, 35, 41, 50, 52, 56, 60, 61, 62, 64, 65, 70, 71, 74, 80, 84, 87, 88, 92, 93, 95, 96, 97, 104, 105, 108, 111, 114, 114, 118, 120, 122, 125, 133, 134, 146, 147, 150, 152, 160, 161, 164, 167, 177, 180, 184, 188, 190, 196, 206, 209, 213, 213, 229, 229, 235, 238, 259, 275, 291, 294, 297, 303, 319, 319, 322, 323, 328, 329, 338, 338, 344, 344, 347, 350], "ζ = 1": [32, 33, 37, 39, 40, 45, 46, 49, 57, 60, 61, 61, 64, 67, 69, 70, 73, 78, 85, 85, 88, 91, 93, 94, 96, 97, 103, 106, 112, 112, 115, 116, 119, 127, 130, 131, 134, 134, 135, 140, 143, 149, 157, 160, 161, 162, 173, 175, 178, 187, 196, 196, 199, 204, 210, 215, 229, 233, 236, 243, 256, 266, 288, 293, 296, 301, 323, 323, 324, 325, 329, 329, 337, 338, 346, 346, 348, 348]}, "(0, ζ, 0)": {"ζ = 0": [0, 0, 0, 30, 36, 38, 45, 55, 55, 57, 61, 63, 65, 69, 77, 78, 80, 81, 83, 84, 88, 89, 90, 92, 95, 98, 98, 104, 105, 108, 109, 114, 115, 122, 122, 123, 123, 138, 144, 145, 159, 160, 160, 166, 170, 170, 177, 180, 180, 188, 192, 192, 208, 213, 218, 224, 224, 232, 233, 242, 260, 282, 296, 299, 305, 314, 314, 315, 316, 317, 327, 327, 335, 338, 338, 342, 342, 349], "ζ = 1/2*": [21, 30, 32, 33, 45, 50, 50, 52, 54, 58, 64, 66, 66, 66, 75, 76, 77, 81, 82, 85, 86, 88, 93, 93, 95, 95, 99, 103, 104, 107, 112, 114, 120, 121, 125, 126, 128, 137, 146, 149, 150, 152, 154, 163, 166, 170, 175, 180, 182, 186, 186, 189, 204, 205, 212, 214, 225, 229, 233, 244, 258, 271, 289, 295, 299, 306, 318, 319, 320, 322, 329, 329, 336, 337, 342, 343, 347, 349], "ζ = 1": [32, 33, 37, 39, 40, 45, 46, 49, 57, 60, 61, 61, 64, 67, 69, 70, 73, 78, 85, 85, 88, 91, 93, 94, 96, 97, 103, 106, 112, 112, 115, 116, 119, 127, 130, 131, 134, 134, 135, 140, 143, 149, 157, 160, 161, 162, 173, 175, 178, 187, 196, 196, 199, 204, 210, 215, 229, 233, 236, 243, 256, 266, 288, 293, 296, 301, 323, 323, 324, 325, 329, 329, 337, 338, 346, 346, 348, 348]}, "(0, 0, ζ)": {"ζ = 0": [0, 0, 0, 32, 36, 38, 45, 55, 55, 57, 61, 65, 65, 69, 77, 78, 79, 81, 83, 84, 88, 89, 90, 94, 95, 96, 98, 104, 105, 108, 109, 110, 117, 122, 122, 123, 123, 138, 145, 145, 150, 160, 163, 165, 166, 170, 180, 180, 181, 187, 192, 192, 211, 213, 220, 222, 231, 231, 232, 233, 282, 294, 299, 305, 308, 310, 314, 315, 316, 316, 327, 327, 336, 337, 339, 339, 342, 342], "ζ = 1/4*": [9, 10, 15, 28, 29, 39, 47, 53, 56, 56, 63, 63, 66, 68, 76, 77, 80, 81, 84, 85, 88, 89, 91, 93, 95, 96, 98, 102, 106, 108, 108, 111, 116, 117, 123, 124, 129, 136, 144, 146, 152, 160, 161, 162, 169, 170, 180, 180, 181, 186, 192, 192, 212, 213, 220, 222, 230, 231, 232, 233, 283, 291, 301, 305, 308, 309, 314, 315, 316, 316, 327, 327, 336, 337, 339, 339, 342, 342], "ζ = 1/2": [16, 16, 21, 21, 32, 32, 51, 51, 56, 56, 62, 62, 67, 67, 76, 76, 81, 81, 85, 85, 89, 89, 92, 92, 95, 95, 99, 99, 107, 107, 110, 110, 115, 115, 124, 124, 134, 134, 145, 145, 157, 157, 160, 160, 171, 171, 180, 180, 183, 183, 192, 192, 212, 212, 221, 221, 230, 230, 233, 233, 287, 287, 303, 303, 309, 309, 315, 315, 316, 316, 327, 327, 336, 336, 339, 339, 342, 342]}}, "density_of_states": {"bin_width_cm-1": 20, "percent_of_modes": [1, 5, 8, 10, 11, 9, 7, 6, 6, 5, 5, 4, 1, 2, 3, 4, 8, 5]}, "mean_frequency_cm-1": 166, "mean_frequency_by_element_cm-1": {"K": 110, "Sb": 112, "S": 213}, "debye_temperature_of_the_mean_frequency_K": 318, "widest_gap_cm-1": 10, "branch_groups": [{"branches": 60, "range_cm-1": [0, 246], "kinetic_energy_percent": {"S": 45, "Sb": 35, "K": 20}}, {"branches": 18, "range_cm-1": [256, 354], "kinetic_energy_percent": {"S": 84, "Sb": 15}}], "zero_point_energy_meV_per_atom": 30.8, "vibrational_free_energy_meV_per_atom": {"50 K": 30, "100 K": 24, "200 K": 2, "298 K": -31, "600 K": -175, "1000 K": -425}, "vibrational_entropy_J_per_K_mol_atoms": {"50 K": 5.9, "100 K": 14.5, "200 K": 27.7, "298 K": 36.7, "600 K": 53.5, "1000 K": 66.1}, "isochoric_heat_capacity_J_per_K_mol_atoms": {"50 K": 8.9, "100 K": 16.0, "200 K": 21.6, "298 K": 23.3, "600 K": 24.5, "1000 K": 24.8}, "isochoric_specific_heat_at_298_K_J_per_g_K": 0.383, "mean_on_site_force_constant_N_per_m": {"K": 31, "Sb": 144, "S": 102}, "rms_displacement_along_one_axis_at_298_K_Å": null, "rms_displacement_along_one_axis_at_0_K_Å": null, "rms_displacement_by_axis_at_298_K_Å": null}, "structure": {"cell": {"a": 10.017, "b": 7.963, "c": 17.625, "beta": 95.48}, "sites": [["K", "8f", 0.1642, 0.1144, 0.205], ["Sb", "8f", 0.0059, 0.3745, 0.6191], ["Sb", "8f", 0.1725, 0.0272, 0.4678], ["S", "4e", 0, 0.4918, 0.25], ["S", "8f", 0.0265, 0.2033, 0.0391], ["S", "8f", 0.1163, 0.1246, 0.8438], ["S", "8f", 0.2275, 0.247, 0.6293]], "relaxed_in": "r²SCAN+rVV10", "starting_structure": "a measured one from the Crystallography Open Database"}, "ground_state": {"method": "r²SCAN+rVV10", "program": "dft", "energy_above_hull_meV_per_atom": 0, "magnetic_order": "none"}, "notes_on_the_results": {"notes": ["No mode is imaginary at the wavevectors that were calculated. Between them the interpolation dips to 13i cm⁻¹ in a few modes, which is probably its own error. Calculated directly at q = (2/5, 0, 1/5), where it gave 12i, the lowest mode is 21 cm⁻¹.", "The zone's boundary is listed only where a wave doubles the cell. The softest mode there has 64% of its kinetic energy on Sb and 27% on S.", "The displacements are unsettled and may be far off, and the sums at 50 to 200 K are less sure than the rest, since they rest on the longest waves, which the interpolation makes too soft.", "The dispersion's lines are in the reciprocal axes of the conventional cell, and run from Γ up to the wave that doubles the primitive cell. A point with * is interpolated, which is least sure for the lowest branches, and can make a real mode imaginary. At ζ = 0 the longitudinal modes have their shift for that direction. Here the interpolation may well make the lowest modes too soft.", "The remaining notes are on the crystal's structure and ground state.", "An estimate puts this formula's other structure higher. It rests on a stored DFT result in the DFT code's r²SCAN, shifted by a fit to the scale of the DFT code's r²SCAN+rVV10. Only the shift depends on a structure that a learned potential relaxed."]}, "run_times": {"this_property": ["r²SCAN+rVV10 single point, 200 runs: from 16 s (26 atoms, 64 k-points) to 9.7 min (130 atoms, 12 k-points) on 16 vCPUs, summing to 5.2 h.", "r²SCAN DFPT permittivity and Born charges with their ground state (26 atoms, 24 k-points, further k-points of its own for the field's response): 92 s on 4 vCPUs (AMD EPYC 9R45).", "phonopy, phonon spectrum and thermal properties from given force constants (26 atoms): 7 s on 4 vCPUs (AMD EPYC).", "phonopy, phonon density of states from given force constants (26 atoms): 3 s on 4 vCPUs (AMD EPYC).", "phonopy, phonon dispersion from given force constants (26 atoms): 2 s on 4 vCPUs (AMD EPYC).", "Together these used 83 vCPU-hours."]}}